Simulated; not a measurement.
{"formula": "Co2MnSi", "space_group": "Fm-3m", "property": "relaxed structure and ground state", "method": {"name": "PBE", "program": "dft", "in_general": "The crystal is relaxed with density functional theory in a plane-wave PAW code, using PBE, a GGA functional, with spin. DFT starts from a learned potential's guess (PET-MAD or PET-OMat) where that lies near the starting structure, and from the starting structure too where the guess goes far. A few collinear magnetic orders are tried wherever a moment survives, and the relaxation keeps the starting symmetry unless such an order lowers it. All this is at 0 K, for perfectly ordered crystals, without zero-point energy, spin–orbit coupling, a Hubbard U or long-range dispersion forces."}, "values": {"volume_Å3_per_atom": 11.14, "density_g_per_cm3": 7.49, "formation_energy_eV_per_atom": -0.431, "band_gap_eV": 0.0, "magnetic_order": "ferromagnetic", "net_spin_moment_μB_per_formula_unit": 5.0, "largest_atomic_spin_moment_μB": 2.89}, "structure": {"cell": {"a": 5.628}, "sites": [["Co", "8c", 0.25, 0.25, 0.25], ["Mn", "4a", 0, 0, 0], ["Si", "4b", 0.5, 0.5, 0.5]], "relaxed_in": "PBE", "starting_structure": "a calculated one from the Materials Project", "before_relaxation": {"space_group": "Fm-3m", "cell": {"a": 5.585}, "sites": [["Co", "8c", 0.25, 0.25, 0.25], ["Mn", "4a", 0, 0, 0], ["Si", "4b", 0.5, 0.5, 0.5]]}}, "notes_on_the_results": {"notes": ["Relaxed Co₂MnSi: space group Fm-3m, 4 atoms in the primitive cell, 11.14 Å³ per atom, 7.49 g/cm³", "Neighbours: Co has 4 Mn at 2.44 Å, 4 Si at 2.44 Å and 6 Co at 2.81 Å. Mn has 8 Co at 2.44 Å and 6 Si at 2.81 Å. Si has 8 Co at 2.44 Å and 6 Mn at 2.81 Å. The shortest Mn–Mn distance is 3.98 Å and Si–Si 3.98 Å.", "Formation energy: −0.431 eV per atom, from ferromagnetic hcp Co (space group P6_3/mmc), α-Mn (space group I-43m, taken as ferrimagnetic, unlike the real metal) and Si (space group Fd-3m).", "Magnetism: ferromagnetic, with a net moment of 5.00 μB per formula unit (μ₀M = 1.308 T). The moments within atomic spheres, whose radii are about 0.4 of each atom's shortest bond and so grow with it, are Co 1.07, Mn 2.89, Si −0.04 μB.", "This is the lowest state found from nine collinear starts. On the structure relaxed from parallel spins, rougher runs with fewer k-points give the states these energies in meV per Co or Mn atom, by the share of pairs that are opposed: parallel, 0; 1/4 of Co–Mn at 2.44 Å, 1/3 of Co–Co at 2.81 Å and half of Mn–Mn at 3.98 Å, +117; 1/4 of Co–Mn at 2.44 Å, half of Co–Co at 2.81 Å and half of Mn–Mn at 3.98 Å (0.7 μB on Co), +142. With each relaxed and with the full k-points, the best other state of this shape lies 139 meV per Co or Mn atom higher. One opposed order ends in a cell of another shape, which differs from this one by a strain of up to 14%, and lies 103 meV per Co or Mn atom above this state. That isn't a coupling of the spins, and isn't counted as one. An order that turns over less often, as with two layers up and two down, or unevenly, as with one spin in four, lies closer to parallel spins, at +117 meV per Co or Mn atom in the rougher runs, but isn't counted as the best other state. The list leaves out further states, from +148 up.", "Band gap (PBE): none, so it is a metal. The density of states at the Fermi level, averaged over about 0.1 eV, is 0.32 per eV per atom. Its spin polarisation is 100%, in favour of the majority spin. It is a half-metal: the minority spin has a gap of 0.85 eV, with the Fermi level 0.36 eV above the gap's lower edge."]}, "run_times": {"this_calculation": ["PBE single point, 10 runs: from 4 s (4 atoms, 9×9×9 k-mesh, spin-polarised, light settings) to 46 s (8 atoms, 512 k-points, spin-polarised, light settings) on 4 vCPUs, summing to 3.2 min.", "PBE relaxation, 6 runs (spin-polarised): from 10 s (4 atoms, 17×17×17 k-mesh, 4 steps) to 1.8 min (8 atoms, 400 k-points, 13 steps) on 4 vCPUs, summing to 3.6 min.", "PBE relaxation (8 atoms, 500 k-points, spin-polarised, 6 steps): 6 s on 16 vCPUs (AMD EPYC).", "PBE single point, 3 runs (spin-polarised, light settings): from 11 s (4 atoms, 9×9×9 k-mesh) to 57 s (8 atoms, 512 k-points) on 4 vCPUs, summing to 83 s.", "PBE single point (16 atoms, 256 k-points, spin-polarised, light settings): 22 s on 16 vCPUs (AMD EPYC).", "PBE single point with band energies, 2 runs (4 atoms, 17×17×17 k-mesh, spin-polarised): 18 s (bands at 11 k-points) and 24 s (bands at 177 k-points) on 4 vCPUs (Intel Xeon).", "Together these used 43 vCPU-minutes."]}}